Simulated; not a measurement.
{"formula": "NaYbP2S6", "space_group": "P-1", "property": "the f ion's valence, multiplet and levels, and the gap that they leave", "method": {"name": "the Hubbard-I limit, starting from the crystal as relaxed in r²SCAN", "program": "Elk 10.2.4; Quantum ESPRESSO 7.5 for the free ion's tabulated level and orbital", "run_in": "PBEsol", "as_run": ["Hubbard-I limit, from all-electron PBEsol without spin in Elk, with Yb's 4f electrons held in its core. The model omits their mixing with the bands, and their crystal field. The count is changed on every Yb at once, so a dilute one's levels may differ."], "by_quantity": ["band gap: PBEsol with Hubbard-I f levels", "effective moment of the f ion: the free ion's multiplets, at 300 K", "position of the lowest empty 4f level, valence of the f ion: Hubbard-I limit"], "in_general": "All-electron PBEsol holds the f electrons in the core. Half an electron more or fewer gives the energy to gain or lose one. The free ion's multiplets are added, scaled to the lanthanides' measured spectra and ionisation energies (NIST). Mixing, crystal field and relaxation are left out. The loss energy is within 0.4 eV of EuO's and Ce₂O₃'s measured gaps, the gain energy 1 eV under Eu₂O₃'s (arXiv:1203.6771, cond-mat/0503667). Elk gives the crystal's levels, Quantum ESPRESSO the free ion's level and orbital, and TRIQS its multiplets. Our own scripts integrate the orbital's repulsion, add these up and choose the valence.", "caveats": ["PBEsol puts the filled bands too high.", "The ground state's runs didn't search the filling of the open d or f shell, so a state of lower energy, perhaps with a gap, may have been missed.", "The f level, and any gap that it sets, moves by about 0.3 eV with the size of the sphere in which the f electrons are held."]}, "notes": ["Hubbard-I limit, from all-electron PBEsol without spin in Elk, with Yb's 4f electrons held in its core. The model omits their mixing with the bands, and their crystal field. The count is changed on every Yb at once, so a dilute one's levels may differ."], "structure": {"cell": {"a": 6.935, "b": 7.127, "c": 9.165, "alpha": 86.99, "beta": 87.95, "gamma": 88.47}, "sites": [["Na", "2i", 0.0333, 0.1053, 0.2174], ["Yb", "2i", 0.4785, 0.6182, 0.2474], ["P", "2i", 0.1501, 0.5366, 0.5281], ["P", "2i", 0.4343, 0.8907, 0.9355], ["S", "2i", 0.1497, 0.533, 0.7482], ["S", "2i", 0.2062, 0.7958, 0.0605], ["S", "2i", 0.2012, 0.7886, 0.427], ["S", "2i", 0.33, 0.3355, 0.4476], ["S", "2i", 0.3572, 0.3161, 0.0636], ["S", "2i", 0.3686, 0.0192, 0.7426]], "relaxed_in": "r²SCAN", "starting_structure": "a measured one from the Crystallography Open Database"}, "values": {"f_ion's_valence_in_the_Hubbard-I_limit": 3, "energy_to_lift_an_f_electron_into_the_empty_bands_in_the_Hubbard-I_limit_in_eV": 7.8, "energy_to_bring_an_electron_from_the_filled_bands_into_the_f_shell_in_the_Hubbard-I_limit_in_eV": 1.4, "gap_in_the_Hubbard-I_limit_where_it_is_zero_or_a_4f_level_sets_it_in_eV": 1.4, "PBEsol_gap_of_the_bands_other_than_f_at_the_valence_in_the_Hubbard-I_limit_in_eV": 2.4, "free_f_ion's_effective_moment_at_300_K_in_μB": 4.5}, "notes_on_the_results": {"notes": ["Yb is trivalent here, with thirteen 4f electrons. For each Yb, it would cost 7.8 eV to lift one into the empty bands and 1.4 eV to bring one in from the filled bands.", "With trivalent Yb, the other bands have a gap of 2.4 eV, which PBEsol usually makes 1 to 2 eV too small. PBEsol puts the filled bands too high. With Eu³⁺ filling the cells of 15 hosts, the cost of gaining an electron came out 0.2 to 2 eV under the peak of its charge-transfer absorption in them (Dorenbos, J. Mater. Chem. C 11, 8129, 2023), and least so beside Ti, V or S. The smallest gap is that from the filled bands to 4f, here 1.4 eV.", "Before rounding, the two costs add up to 9.2 eV. Of that, 2.4 eV is the bands' gap, and −1.4 eV comes from Hund's rules and spin–orbit coupling. The other 8.1 eV is mostly the screened repulsion U between evenly spread 4f electrons, and partly the Fermi level's shift as the other bands fill or empty.", "The free ion's ground multiplet is ²F7/2, with g = 1.14 and a saturated moment of 4.0 μB, and the next lies 1.3 eV higher. Its effective moment at 300 K is 4.5 μB.", "Leaving the ion in an excited multiplet gives further strong peaks, which cost up to 4.6 eV more in photoemission."]}, "run_times": {"this_calculation": ["Elk, PBEsol all-electron ground state with f electrons in the core, 3 runs (20 atoms): 7.7 to 11 min each on 16 vCPUs (Intel Xeon), summing to 27 min."]}}